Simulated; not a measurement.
{"material": "AuCu on SiGe(001)", "family": "metallic compounds on silicon and germanium", "design": {"semiconductor": "SiGe", "face": "(001)", "contact": "AuCu"}, "name": "AuCu on SiGe(001)", "semiconductor": "SiGe", "semiconductor_face": "(001)", "contact": "AuCu", "contact_structure": "relaxed from COD 9004223", "contact_space_group": "P4/mmm", "spin": "none, so any magnetic order is left out", "terminating_element": null, "segregated_element": null, "method": "Periodic cells of alternating semiconductor and contact, each with two interfaces and its own orientation of the contact, which takes the strain. The learned potential PET-MAD chose each cell's endings and arrangement. Our DFT code then relaxed all but the semiconductor's middle in r²SCAN (PAW, 480 eV). A barrier joins r²SCAN's Fermi level to the bulk's HSE06 band edges through the electrostatic potential in that middle, with spin–orbit coupling in the valence edge. It and the interface energy are means of the cell's two interfaces. The interface energy is against the bulk semiconductor and the strained contact, whose strain energy is the learned potential's, at the chemical potentials given, which are in the middle of any range that is left free, and against the pure element for any added atoms. That with no reservoir has each cell at the potentials that favour it least, of those that the two crystals allow. A relaxation has settled once its forces are under 0.12 eV/Å and the next step promises under 0.03 eV, or once they are under 0.35 eV/Å and two steps have gained under 0.03 eV.", "check_against_measurements": {"summary": "This method failed its comparison with measurements on such contacts. Against published barriers of 12 compound contacts on Si and Ge, half of them sputtered nitrides and most with one reading, it was 0.30 eV off (root mean square). The difference between two contacts was 0.36 eV off, which is worse than the 0.26 eV of predicting none, and had the right sign in only 7 of 18 pairs that differ by 0.2 eV or more. Three of the nitrides, including the worst miss, had an amorphous layer at the interface, which the calculation lacks, but it fails without them too. SiGe and interface energies are unchecked. So these values are this method's, and aren't known to be a real contact's.", "properties": {}}, "notes": ["every interface is clean and at 0 K; the search lets the outer 3 to 4 Å of each crystal mix, which for a reactive metal can take up most or all of the contact, as that may be only 11 Å thick", "the search is short and can miss the lowest arrangement, and the barriers have no image lowering or band bending", "the k-mesh is shifted to leave out the zone's centre, so states at a band's very edge aren't sampled; a negative barrier means that the Fermi level lies in the band, and its size is rough", "VASP supplied the band edges' small steps from the k-mesh to the true extrema, and the spin–orbit shift", "SiGe is an ordered crystal, which stands for the alloy with equal parts"], "caution": "Some of these results are doubtful; see the notes after them.", "electron_barrier_eV": 0.81, "hole_barrier_eV": 0.23, "hse06_band_gap_eV": 1.03, "interface_energy_J_per_m2": 0.68, "interface_energy_with_no_reservoir_J_per_m2": 0.73, "values_are": "means over the cells", "cells_without_a_result": 0, "barrier_standard_error_eV": 0.07, "barrier_standard_error_is": "from the 0.14 eV by which such a contact's cells usually scatter", "chemical_potentials_against_the_elements_eV": {"Si": 0.01, "Ge": 0.01, "Au": -0.06, "Cu": -0.06}, "cells": [{"contact_face": "(001)", "contact_strains_percent": [-4.0, -4.0], "area_angstrom2": 61.5, "formula": "Au32Cu24Ge32Si36", "electron_barrier_eV": 0.76, "hole_barrier_eV": 0.27, "interface_energy_J_per_m2": 0.51, "k_mesh": [4, 4, 1], "largest_force_eV_per_angstrom": 0.032, "relaxation_settled": true, "thickest_mixed_layer_angstrom": 0.0, "contact_atoms": 56, "contact_atoms_over_3.6_angstrom_from_the_semiconductors": 40, "structure_from_the_learned_potential": {"lattice_angstrom": [[7.841, 0.0, 0.0], [0.0, 7.841, 0.0], [0.006, -0.002, 37.256]], "species": ["Cu", "Cu", "Cu", "Cu", "Cu", "Cu", "Cu", "Cu", "Au", "Au", "Au", "Au", "Au", "Au", "Au", "Au", "Si", "Si", "Si", "Si", "Ge", "Ge", "Ge", "Ge", "Si", "Si", "Si", "Si", "Ge", "Ge", "Ge", "Ge", "Si", "Si", "Si", "Si", "Ge", "Ge", "Ge", "Ge", "Si", "Si", "Si", "Si", "Ge", "Ge", "Ge", "Ge", "Si", "Si", "Si", "Si", "Ge", "Ge", "Ge", "Ge", "Si", "Si", "Si", "Si", "Ge", "Ge", "Ge", "Ge", "Si", "Si", "Si", "Si", "Ge", "Ge", "Ge", "Ge", "Si", "Si", "Si", "Si", "Ge", "Ge", "Ge", "Ge", "Si", "Si", "Si", "Si", "Au", "Au", "Au", "Au", "Au", "Au", "Au", "Au", "Cu", "Cu", "Cu", "Cu", "Cu", "Cu", "Cu", "Cu", "Au", "Au", "Au", "Au", "Au", "Au", "Au", "Au", "Cu", "Cu", "Cu", "Cu", "Cu", "Cu", "Cu", "Cu", "Au", "Au", "Au", "Au", "Au", "Au", "Au", "Au"], "cartesian_positions_angstrom": [[5.882, 1.96, -15.587], [1.961, 5.884, -15.587], [5.882, 5.882, -15.586], [1.961, 1.963, -15.586], [3.917, 3.917, -15.56], [7.841, 3.917, -15.56], [3.92, 7.838, -15.56], [7.842, 7.838, -15.56], [3.922, 5.878, -13.862], [7.842, 5.878, -13.862], [3.922, 1.957, -13.862], [7.842, 1.957, -13.862], [1.96, 7.838, -13.336], [1.96, 3.917, -13.335], [5.881, 7.838, -13.335], [5.881, 3.918, -13.334], [7.842, 7.846, -11.854], [7.842, 3.925, -11.853], [3.92, 7.846, -11.854], [3.92, 3.925, -11.854], [3.921, 1.964, -10.419], [7.842, 1.965, -10.418], [7.842, 5.885, -10.418], [3.921, 5.886, -10.419], [5.88, 1.966, -9.034], [1.962, 1.966, -9.034], [1.961, 5.887, -9.033], [5.88, 5.886, -9.034], [5.882, 7.846, -7.636], [1.961, 7.846, -7.636], [1.96, 3.925, -7.635], [5.883, 3.925, -7.636], [3.921, 3.922, -6.244], [3.921, 0.002, -6.243], [-0.0, 3.922, -6.242], [-0.0, 0.002, -6.242], [3.921, 5.881, -4.852], [3.921, 1.96, -4.852], [0.0, 5.881, -4.852], [0.0, 1.96, -4.852], [5.881, 1.96, -3.465], [5.881, 5.881, -3.465], [1.96, 1.96, -3.465], [1.96, 5.881, -3.465], [5.881, 3.921, -2.079], [5.881, 0.0, -2.079], [1.96, 3.921, -2.079], [1.96, 0.0, -2.079], [0.0, 0.0, -0.693], [0.0, 3.921, -0.693], [3.921, 0.0, -0.693], [3.921, 3.921, -0.693], [0.0, 1.96, 0.693], [0.0, 5.881, 0.693], [3.921, 1.96, 0.693], [3.921, 5.881, 0.693], [1.96, 5.881, 2.079], [1.96, 1.96, 2.079], [5.881, 5.881, 2.079], [5.881, 1.96, 2.079], [1.96, 0.0, 3.465], [1.96, 3.921, 3.465], [5.881, 0.0, 3.465], [5.881, 3.921, 3.465], [3.921, 3.921, 4.852], [3.921, 0.0, 4.852], [7.841, 3.921, 4.852], [7.841, 0.0, 4.852], [3.92, 5.88, 6.244], [3.92, 1.959, 6.244], [7.841, 5.88, 6.244], [7.841, 1.959, 6.244], [5.88, 1.957, 7.641], [1.96, 1.957, 7.642], [1.96, 5.877, 7.642], [5.88, 5.877, 7.641], [5.883, 7.836, 9.025], [5.883, 3.915, 9.025], [1.962, 3.915, 9.025], [1.962, 7.836, 9.025], [0.001, 7.839, 10.461], [0.001, 3.918, 10.461], [3.922, 7.839, 10.461], [3.922, 3.918, 10.461], [0.003, 1.958, 11.941], [3.924, 1.958, 11.942], [0.004, 5.879, 11.942], [3.924, 5.879, 11.942], [5.884, 3.919, 12.466], [1.964, 7.84, 12.467], [1.964, 3.919, 12.467], [5.884, 7.839, 12.467], [0.004, 3.916, 14.164], [3.925, 3.916, 14.164], [3.924, 7.836, 14.165], [0.004, 7.835, 14.165], [1.964, 5.878, 14.192], [5.885, 1.957, 14.192], [5.883, 5.877, 14.192], [1.964, 1.957, 14.192], [5.886, 3.917, 16.055], [3.926, 1.956, 16.048], [5.886, 7.838, 16.055], [3.926, 5.877, 16.048], [1.966, 3.917, 16.055], [0.005, 1.956, 16.048], [1.966, 7.838, 16.055], [0.005, 5.877, 16.048], [3.926, 3.917, 17.931], [1.965, 1.958, 17.93], [3.926, 7.838, 17.93], [1.965, 5.878, 17.93], [0.005, 3.917, 17.931], [5.886, 1.958, 17.93], [0.005, 7.838, 17.93], [5.886, 5.878, 17.93], [5.887, 3.918, 19.813], [3.927, 1.957, 19.807], [5.887, 7.839, 19.812], [3.927, 5.878, 19.807], [1.966, 3.918, 19.811], [0.006, 1.957, 19.807], [1.967, 7.839, 19.811], [0.006, 5.878, 19.807]]}, "structure_relaxed_in_r2scan": {"lattice_angstrom": [[7.841, 0.0, 0.0], [0.0, 7.841, 0.0], [0.004, -0.004, 37.389]], "species": ["Cu", "Cu", "Cu", "Cu", "Cu", "Cu", "Cu", "Cu", "Au", "Au", "Au", "Au", "Au", "Au", "Au", "Au", "Si", "Si", "Si", "Si", "Ge", "Ge", "Ge", "Ge", "Si", "Si", "Si", "Si", "Ge", "Ge", "Ge", "Ge", "Si", "Si", "Si", "Si", "Ge", "Ge", "Ge", "Ge", "Si", "Si", "Si", "Si", "Ge", "Ge", "Ge", "Ge", "Si", "Si", "Si", "Si", "Ge", "Ge", "Ge", "Ge", "Si", "Si", "Si", "Si", "Ge", "Ge", "Ge", "Ge", "Si", "Si", "Si", "Si", "Ge", "Ge", "Ge", "Ge", "Si", "Si", "Si", "Si", "Ge", "Ge", "Ge", "Ge", "Si", "Si", "Si", "Si", "Au", "Au", "Au", "Au", "Au", "Au", "Au", "Au", "Cu", "Cu", "Cu", "Cu", "Cu", "Cu", "Cu", "Cu", "Au", "Au", "Au", "Au", "Au", "Au", "Au", "Au", "Cu", "Cu", "Cu", "Cu", "Cu", "Cu", "Cu", "Cu", "Au", "Au", "Au", "Au", "Au", "Au", "Au", "Au"], "cartesian_positions_angstrom": [[5.882, 1.961, -15.665], [1.961, 5.884, -15.665], [5.882, 5.883, -15.665], [1.961, 1.963, -15.665], [3.919, 3.92, -15.636], [7.842, 3.92, -15.636], [3.92, 7.84, -15.636], [7.842, 7.84, -15.635], [3.922, 5.88, -13.934], [7.843, 5.88, -13.934], [3.923, 1.96, -13.934], [7.842, 1.96, -13.933], [1.962, 7.84, -13.285], [1.962, 3.919, -13.285], [5.882, 7.84, -13.284], [5.882, 3.92, -13.284], [7.843, 7.845, -11.835], [7.843, 3.925, -11.835], [3.921, 7.845, -11.835], [3.921, 3.925, -11.835], [3.922, 1.964, -10.408], [7.843, 1.964, -10.408], [7.843, 5.885, -10.408], [3.922, 5.885, -10.408], [5.882, 1.963, -9.018], [1.962, 1.963, -9.018], [1.962, 5.883, -9.018], [5.882, 5.883, -9.018], [5.882, 7.844, -7.63], [1.961, 7.843, -7.629], [1.961, 3.923, -7.629], [5.882, 3.923, -7.63], [3.921, 3.921, -6.242], [3.921, 0.0, -6.242], [0.0, 3.921, -6.242], [0.0, 0.0, -6.242], [3.921, 5.881, -4.852], [3.921, 1.96, -4.852], [0.0, 5.881, -4.852], [0.0, 1.96, -4.852], [5.881, 1.96, -3.465], [5.881, 5.881, -3.465], [1.96, 1.96, -3.465], [1.96, 5.881, -3.465], [5.881, 3.921, -2.079], [5.881, 0.0, -2.079], [1.96, 3.921, -2.079], [1.96, 0.0, -2.079], [0.0, 0.0, -0.693], [0.0, 3.921, -0.693], [3.921, 0.0, -0.693], [3.921, 3.921, -0.693], [0.0, 1.96, 0.693], [0.0, 5.881, 0.693], [3.921, 1.96, 0.693], [3.921, 5.881, 0.693], [1.96, 5.881, 2.079], [1.96, 1.96, 2.079], [5.881, 5.881, 2.079], [5.881, 1.96, 2.079], [1.96, 0.0, 3.465], [1.96, 3.921, 3.465], [5.881, 0.0, 3.465], [5.881, 3.921, 3.465], [3.921, 3.921, 4.852], [3.921, 0.0, 4.852], [7.841, 3.921, 4.852], [7.841, 0.0, 4.852], [3.92, 5.88, 6.236], [3.92, 1.96, 6.236], [7.841, 5.88, 6.236], [7.841, 1.96, 6.236], [5.881, 1.959, 7.62], [1.96, 1.959, 7.62], [1.96, 5.88, 7.62], [5.881, 5.88, 7.62], [5.881, 7.839, 9.004], [5.881, 3.918, 9.004], [1.961, 3.918, 9.004], [1.961, 7.839, 9.004], [0.0, 7.84, 10.426], [0.0, 3.919, 10.426], [3.921, 7.84, 10.426], [3.921, 3.919, 10.426], [0.003, 1.959, 11.875], [3.924, 1.958, 11.875], [0.003, 5.879, 11.875], [3.924, 5.879, 11.875], [5.884, 3.918, 12.504], [1.963, 7.839, 12.504], [1.963, 3.918, 12.504], [5.884, 7.839, 12.504], [0.003, 3.917, 14.202], [3.924, 3.917, 14.202], [3.924, 7.837, 14.202], [0.003, 7.837, 14.202], [1.963, 5.878, 14.232], [5.884, 1.958, 14.232], [5.883, 5.878, 14.232], [1.963, 1.958, 14.232], [5.885, 3.917, 16.084], [3.924, 1.957, 16.095], [5.885, 7.838, 16.084], [3.924, 5.878, 16.095], [1.964, 3.918, 16.084], [0.004, 1.957, 16.095], [1.964, 7.838, 16.084], [0.004, 5.878, 16.095], [3.925, 3.917, 17.972], [1.964, 1.958, 17.972], [3.925, 7.838, 17.972], [1.964, 5.878, 17.972], [0.004, 3.918, 17.972], [5.885, 1.958, 17.972], [0.004, 7.838, 17.972], [5.885, 5.878, 17.972], [5.885, 3.918, 19.852], [3.925, 1.957, 19.864], [5.885, 7.838, 19.852], [3.925, 5.878, 19.864], [1.965, 3.918, 19.851], [0.004, 1.957, 19.864], [1.965, 7.839, 19.851], [0.004, 5.878, 19.864]]}}, {"contact_face": "(001)", "contact_strains_percent": [1.2, 1.2], "area_angstrom2": 76.9, "formula": "Au45Cu36Ge45Si50", "electron_barrier_eV": 0.83, "hole_barrier_eV": 0.2, "interface_energy_J_per_m2": 0.74, "k_mesh": [4, 4, 1], "largest_force_eV_per_angstrom": 0.025, "relaxation_settled": true, "thickest_mixed_layer_angstrom": 0.0, "contact_atoms": 81, "contact_atoms_over_3.6_angstrom_from_the_semiconductors": 59, "structure_from_the_learned_potential": {"lattice_angstrom": [[3.921, 7.841, 0.0], [-7.841, 3.921, 0.0], [-3.889, -0.031, 42.529]], "species": ["Cu", "Cu", "Cu", "Cu", "Cu", "Cu", "Cu", "Cu", "Cu", "Au", "Au", "Au", "Au", "Au", "Au", "Au", "Au", "Au", "Si", "Si", "Si", "Si", "Si", "Ge", "Ge", "Ge", "Ge", "Ge", "Si", "Si", "Si", "Si", "Si", "Ge", "Ge", "Ge", "Ge", "Ge", "Si", "Si", "Si", "Si", "Si", "Ge", "Ge", "Ge", "Ge", "Ge", "Si", "Si", "Si", "Si", "Si", "Ge", "Ge", "Ge", "Ge", "Ge", "Si", "Si", "Si", "Si", "Si", "Ge", "Ge", "Ge", "Ge", "Ge", "Si", "Si", "Si", "Si", "Si", "Ge", "Ge", "Ge", "Ge", "Ge", "Si", "Si", "Si", "Si", "Si", "Ge", "Ge", "Ge", "Ge", "Ge", "Si", "Si", "Si", "Si", "Si", "Ge", "Ge", "Ge", "Ge", "Ge", "Si", "Si", "Si", "Si", "Si", "Ge", "Ge", "Ge", "Ge", "Ge", "Si", "Si", "Si", "Si", "Si", "Au", "Au", "Au", "Au", "Au", "Au", "Au", "Au", "Au", "Cu", "Cu", "Cu", "Cu", "Cu", "Cu", "Cu", "Cu", "Cu", "Au", "Au", "Au", "Au", "Au", "Au", "Au", "Au", "Au", "Cu", "Cu", "Cu", "Cu", "Cu", "Cu", "Cu", "Cu", "Cu", "Au", "Au", "Au", "Au", "Au", "Au", "Au", "Au", "Au", "Cu", "Cu", "Cu", "Cu", "Cu", "Cu", "Cu", "Cu", "Cu", "Au", "Au", "Au", "Au", "Au", "Au", "Au", "Au", "Au"], "cartesian_positions_angstrom": [[-1.956, 7.873, -15.464], [-7.165, 3.95, -15.468], [-4.641, 9.19, -15.473], [-5.883, 6.453, -15.457], [0.715, 6.544, -15.474], [-0.688, 3.939, -15.463], [-1.962, 1.43, -15.456], [-4.487, 2.738, -15.346], [-3.355, 5.132, -15.339], [-4.003, 7.176, -13.812], [0.003, 1.983, -13.823], [-2.653, 9.754, -13.817], [-1.273, 5.984, -13.822], [0.083, 8.557, -13.798], [1.322, 4.595, -13.709], [2.592, 7.214, -13.706], [-5.418, 4.503, -13.434], [-2.414, 3.385, -13.422], [-7.477, 3.91, -12.017], [-0.353, 3.941, -12.012], [-3.925, 3.929, -11.659], [-0.77, 7.842, -11.659], [-3.155, 7.84, -11.657], [0.003, 1.964, -10.568], [-3.808, 9.85, -10.473], [-0.106, 5.843, -10.468], [-0.09, 9.776, -10.337], [-3.832, 5.917, -10.331], [1.963, 5.885, -9.193], [-1.944, 1.907, -9.103], [-5.898, 5.942, -9.098], [-1.991, 9.853, -8.908], [-1.928, 5.839, -8.907], [1.963, 7.801, -7.697], [1.959, 3.969, -7.696], [-5.889, 4.008, -7.614], [-1.951, 3.839, -7.616], [-1.96, 7.845, -7.576], [0.025, 7.841, -6.245], [-3.92, 3.922, -6.24], [-3.946, 7.843, -6.245], [-0.019, 0.006, -6.253], [0.019, 3.916, -6.253], [-3.921, 1.96, -4.852], [-3.921, 5.881, -4.852], [-3.921, 9.802, -4.852], [0.0, 1.96, -4.852], [0.0, 5.881, -4.852], [1.96, 5.881, -3.465], [-1.96, 1.96, -3.465], [-1.96, 5.881, -3.465], [-1.96, 9.802, -3.465], [-5.881, 5.881, -3.465], [1.96, 7.841, -2.079], [-1.96, 3.921, -2.079], [-1.96, 7.841, -2.079], [-5.881, 3.921, -2.079], [1.96, 3.921, -2.079], [-3.921, 7.841, -0.693], [0.0, 0.0, -0.693], [0.0, 3.921, -0.693], [0.0, 7.841, -0.693], [-3.921, 3.921, -0.693], [-3.921, 9.802, 0.693], [0.0, 1.96, 0.693], [0.0, 5.881, 0.693], [-3.921, 1.96, 0.693], [-3.921, 5.881, 0.693], [-1.96, 5.881, 2.079], [-1.96, 9.802, 2.079], [-5.881, 5.881, 2.079], [1.96, 5.881, 2.079], [-1.96, 1.96, 2.079], [-1.96, 7.841, 3.465], [-5.881, 3.921, 3.465], [1.96, 3.921, 3.465], [1.96, 7.841, 3.465], [-1.96, 3.921, 3.465], [0.0, 3.921, 4.852], [0.0, 7.841, 4.852], [-3.921, 3.921, 4.852], [-3.921, 7.841, 4.852], [0.0, 0.0, 4.852], [0.006, 5.881, 6.241], [-3.919, 1.959, 6.244], [-3.925, 5.879, 6.241], [-3.911, 9.803, 6.248], [-0.007, 1.957, 6.247], [-1.961, 5.878, 7.624], [1.967, 5.902, 7.634], [-5.887, 5.852, 7.635], [-1.968, 1.935, 7.647], [-1.951, 9.82, 7.648], [1.96, 3.916, 8.966], [-1.874, 7.844, 9.006], [-2.047, 3.909, 9.005], [2.004, 7.835, 9.092], [-5.918, 3.918, 9.094], [-0.049, 3.884, 10.294], [-3.874, 7.867, 10.297], [0.057, 7.85, 10.49], [-3.975, 3.902, 10.497], [-3.918, 11.756, 10.583], [0.031, 5.784, 11.719], [-3.948, 5.966, 11.729], [-0.038, 2.064, 11.858], [-3.873, 9.684, 11.859], [0.003, 9.792, 11.957], [1.959, 5.112, 13.036], [-5.878, 6.647, 13.051], [-1.954, 5.878, 13.051], [-1.943, 2.306, 13.398], [-1.973, 9.426, 13.4], [-2.497, 4.367, 14.81], [-1.372, 7.37, 14.817], [2.638, 8.468, 15.089], [-6.503, 3.276, 15.091], [-5.163, 5.789, 15.186], [0.105, 3.221, 15.198], [-3.964, 8.52, 15.203], [1.297, 5.954, 15.19], [-3.895, 1.948, 15.209], [-3.133, 6.432, 16.728], [-0.738, 5.3, 16.724], [-4.445, 3.912, 16.842], [-1.936, 2.634, 16.847], [-7.174, 5.153, 16.855], [0.579, 7.83, 16.842], [-4.528, 10.509, 16.856], [-1.926, 9.11, 16.852], [-5.85, 7.83, 16.846], [-3.89, 1.951, 18.587], [-1.302, 0.65, 18.555], [-6.479, 3.253, 18.559], [-1.306, 7.168, 18.562], [1.308, 5.878, 18.488], [-3.89, 8.469, 18.51], [-2.558, 4.572, 18.566], [0.029, 3.274, 18.507], [-5.171, 5.865, 18.496], [0.672, 7.807, 20.261], [-4.558, 10.423, 20.218], [-1.944, 9.125, 20.259], [-0.607, 5.222, 20.26], [-5.853, 7.834, 20.213], [-3.252, 6.523, 20.262], [-1.915, 2.616, 20.259], [-7.149, 5.242, 20.219], [-4.534, 3.934, 20.264], [-3.889, 1.952, 21.956], [-1.268, 0.638, 21.934], [-6.513, 3.267, 21.933], [-1.283, 7.17, 21.98], [1.343, 5.86, 21.96], [-3.903, 8.479, 21.955], [-2.574, 4.573, 21.979], [0.042, 3.266, 21.956], [-5.204, 5.886, 21.958], [0.697, 7.82, 23.655], [-4.541, 10.432, 23.651], [-1.952, 9.152, 23.648], [-0.602, 5.205, 23.697], [-5.854, 7.832, 23.701], [-3.259, 6.534, 23.693], [-1.905, 2.595, 23.653], [-7.161, 5.237, 23.653], [-4.556, 3.928, 23.652], [-3.891, 1.954, 25.326], [-1.266, 0.618, 25.351], [-6.512, 3.286, 25.347], [-1.271, 7.206, 25.354], [1.354, 5.876, 25.402], [-3.881, 8.514, 25.412], [-2.59, 4.54, 25.358], [0.024, 3.23, 25.428], [-5.214, 5.872, 25.405]]}, "structure_relaxed_in_r2scan": {"lattice_angstrom": [[3.921, 7.841, 0.0], [-7.841, 3.921, 0.0], [-3.89, -0.028, 42.584]], "species": ["Cu", "Cu", "Cu", "Cu", "Cu", "Cu", "Cu", "Cu", "Cu", "Au", "Au", "Au", "Au", "Au", "Au", "Au", "Au", "Au", "Si", "Si", "Si", "Si", "Si", "Ge", "Ge", "Ge", "Ge", "Ge", "Si", "Si", "Si", "Si", "Si", "Ge", "Ge", "Ge", "Ge", "Ge", "Si", "Si", "Si", "Si", "Si", "Ge", "Ge", "Ge", "Ge", "Ge", "Si", "Si", "Si", "Si", "Si", "Ge", "Ge", "Ge", "Ge", "Ge", "Si", "Si", "Si", "Si", "Si", "Ge", "Ge", "Ge", "Ge", "Ge", "Si", "Si", "Si", "Si", "Si", "Ge", "Ge", "Ge", "Ge", "Ge", "Si", "Si", "Si", "Si", "Si", "Ge", "Ge", "Ge", "Ge", "Ge", "Si", "Si", "Si", "Si", "Si", "Ge", "Ge", "Ge", "Ge", "Ge", "Si", "Si", "Si", "Si", "Si", "Ge", "Ge", "Ge", "Ge", "Ge", "Si", "Si", "Si", "Si", "Si", "Au", "Au", "Au", "Au", "Au", "Au", "Au", "Au", "Au", "Cu", "Cu", "Cu", "Cu", "Cu", "Cu", "Cu", "Cu", "Cu", "Au", "Au", "Au", "Au", "Au", "Au", "Au", "Au", "Au", "Cu", "Cu", "Cu", "Cu", "Cu", "Cu", "Cu", "Cu", "Cu", "Au", "Au", "Au", "Au", "Au", "Au", "Au", "Au", "Au", "Cu", "Cu", "Cu", "Cu", "Cu", "Cu", "Cu", "Cu", "Cu", "Au", "Au", "Au", "Au", "Au", "Au", "Au", "Au", "Au"], "cartesian_positions_angstrom": [[-1.956, 7.868, -15.458], [-7.162, 3.936, -15.443], [-4.666, 9.196, -15.445], [-5.859, 6.432, -15.439], [0.745, 6.532, -15.445], [-0.683, 3.948, -15.44], [-1.983, 1.448, -15.439], [-4.462, 2.751, -15.307], [-3.379, 5.121, -15.301], [-4.003, 7.171, -13.784], [0.002, 1.98, -13.841], [-2.645, 9.726, -13.814], [-1.278, 6.002, -13.816], [0.084, 8.555, -13.777], [1.311, 4.581, -13.669], [2.607, 7.222, -13.668], [-5.435, 4.473, -13.384], [-2.402, 3.404, -13.379], [-7.474, 3.932, -11.969], [-0.362, 3.921, -11.968], [-3.922, 3.929, -11.618], [-0.768, 7.838, -11.641], [-3.159, 7.854, -11.636], [0.002, 1.965, -10.525], [-3.827, 9.853, -10.46], [-0.092, 5.841, -10.461], [-0.088, 9.766, -10.329], [-3.834, 5.928, -10.324], [1.961, 5.885, -9.154], [-1.954, 1.913, -9.076], [-5.887, 5.934, -9.072], [-1.993, 9.846, -8.906], [-1.926, 5.842, -8.906], [1.96, 7.808, -7.68], [1.961, 3.961, -7.679], [-5.887, 3.997, -7.612], [-1.953, 3.849, -7.613], [-1.96, 7.844, -7.579], [0.019, 7.842, -6.241], [-3.92, 3.921, -6.236], [-3.938, 7.842, -6.241], [-0.015, 0.005, -6.249], [0.016, 3.917, -6.248], [-3.921, 1.96, -4.852], [-3.921, 5.881, -4.852], [-3.921, 9.802, -4.852], [0.0, 1.96, -4.852], [0.0, 5.881, -4.852], [1.96, 5.881, -3.465], [-1.96, 1.96, -3.465], [-1.96, 5.881, -3.465], [-1.96, 9.802, -3.465], [-5.881, 5.881, -3.465], [1.96, 7.841, -2.079], [-1.96, 3.921, -2.079], [-1.96, 7.841, -2.079], [-5.881, 3.921, -2.079], [1.96, 3.921, -2.079], [-3.921, 7.841, -0.693], [0.0, 0.0, -0.693], [0.0, 3.921, -0.693], [0.0, 7.841, -0.693], [-3.921, 3.921, -0.693], [-3.921, 9.802, 0.693], [0.0, 1.96, 0.693], [0.0, 5.881, 0.693], [-3.921, 1.96, 0.693], [-3.921, 5.881, 0.693], [-1.96, 5.881, 2.079], [-1.96, 9.802, 2.079], [-5.881, 5.881, 2.079], [1.96, 5.881, 2.079], [-1.96, 1.96, 2.079], [-1.96, 7.841, 3.465], [-5.881, 3.921, 3.465], [1.96, 3.921, 3.465], [1.96, 7.841, 3.465], [-1.96, 3.921, 3.465], [0.0, 3.921, 4.852], [0.0, 7.841, 4.852], [-3.921, 3.921, 4.852], [-3.921, 7.841, 4.852], [0.0, 0.0, 4.852], [0.003, 5.881, 6.237], [-3.919, 1.96, 6.24], [-3.922, 5.879, 6.237], [-3.912, 9.803, 6.244], [-0.006, 1.958, 6.244], [-1.959, 5.878, 7.618], [1.964, 5.898, 7.626], [-5.881, 5.859, 7.626], [-1.967, 1.943, 7.638], [-1.951, 9.815, 7.638], [1.963, 3.918, 8.961], [-1.883, 7.843, 8.996], [-2.033, 3.913, 8.998], [2.0, 7.837, 9.065], [-5.913, 3.919, 9.066], [-0.039, 3.884, 10.287], [-3.876, 7.87, 10.287], [0.053, 7.843, 10.456], [-3.968, 3.912, 10.46], [-3.916, 11.757, 10.536], [0.046, 5.79, 11.705], [-3.957, 5.966, 11.711], [-0.039, 2.048, 11.839], [-3.868, 9.704, 11.839], [0.006, 9.796, 11.906], [1.973, 5.115, 13.012], [-5.886, 6.645, 13.019], [-1.952, 5.877, 12.996], [-1.957, 2.316, 13.344], [-1.948, 9.427, 13.346], [-2.474, 4.356, 14.756], [-1.399, 7.389, 14.758], [2.627, 8.48, 15.039], [-6.495, 3.268, 15.042], [-5.162, 5.789, 15.152], [0.125, 3.23, 15.182], [-3.99, 8.517, 15.184], [1.295, 5.958, 15.159], [-3.895, 1.95, 15.211], [-3.121, 6.412, 16.673], [-0.752, 5.328, 16.671], [-4.428, 3.934, 16.808], [-1.926, 2.633, 16.808], [-7.186, 5.13, 16.813], [0.558, 7.814, 16.808], [-4.52, 10.537, 16.813], [-1.938, 9.115, 16.811], [-5.85, 7.831, 16.824], [-3.892, 1.953, 18.54], [-1.312, 0.642, 18.546], [-6.474, 3.262, 18.549], [-1.309, 7.167, 18.552], [1.308, 5.884, 18.473], [-3.888, 8.464, 18.456], [-2.557, 4.577, 18.554], [0.025, 3.283, 18.454], [-5.173, 5.861, 18.479], [0.652, 7.812, 20.264], [-4.547, 10.4, 20.213], [-1.952, 9.12, 20.244], [-0.603, 5.217, 20.259], [-5.853, 7.835, 20.195], [-3.258, 6.529, 20.26], [-1.908, 2.624, 20.244], [-7.162, 5.266, 20.212], [-4.514, 3.933, 20.265], [-3.89, 1.952, 21.97], [-1.271, 0.632, 21.929], [-6.512, 3.273, 21.928], [-1.29, 7.173, 22.013], [1.35, 5.858, 21.967], [-3.906, 8.472, 21.977], [-2.57, 4.572, 22.012], [0.044, 3.274, 21.976], [-5.213, 5.888, 21.964], [0.703, 7.814, 23.699], [-4.547, 10.428, 23.683], [-1.949, 9.172, 23.676], [-0.579, 5.218, 23.73], [-5.853, 7.832, 23.748], [-3.284, 6.522, 23.728], [-1.91, 2.575, 23.68], [-7.156, 5.24, 23.684], [-4.563, 3.935, 23.698], [-3.891, 1.954, 25.409], [-1.264, 0.616, 25.395], [-6.516, 3.288, 25.393], [-1.28, 7.212, 25.396], [1.358, 5.877, 25.488], [-3.877, 8.513, 25.465], [-2.582, 4.534, 25.4], [0.019, 3.232, 25.473], [-5.22, 5.87, 25.492]]}}, {"contact_face": "(101)", "contact_strains_percent": [1.2, -3.2], "area_angstrom2": 76.9, "formula": "Au37Cu34Ge40Si45", "electron_barrier_eV": 0.82, "hole_barrier_eV": 0.21, "interface_energy_J_per_m2": 0.73, "k_mesh": [4, 4, 1], "largest_force_eV_per_angstrom": 0.042, "relaxation_settled": true, "thickest_mixed_layer_angstrom": 0.6, "contact_atoms": 71, "contact_atoms_over_3.6_angstrom_from_the_semiconductors": 48, "structure_from_the_learned_potential": {"lattice_angstrom": [[3.921, 7.841, 0.0], [-7.841, 3.921, 0.0], [4.214, 0.819, 37.446]], "species": ["Au", "Cu", "Au", "Cu", "Cu", "Au", "Cu", "Cu", "Au", "Au", "Cu", "Au", "Cu", "Cu", "Au", "Cu", "Au", "Au", "Cu", "Au", "Au", "Au", "Si", "Si", "Si", "Si", "Si", "Ge", "Ge", "Ge", "Ge", "Ge", "Si", "Si", "Si", "Si", "Si", "Ge", "Ge", "Ge", "Ge", "Ge", "Si", "Si", "Si", "Si", "Si", "Ge", "Ge", "Ge", "Ge", "Ge", "Si", "Si", "Si", "Si", "Si", "Ge", "Ge", "Ge", "Ge", "Ge", "Si", "Si", "Si", "Si", "Si", "Ge", "Ge", "Ge", "Ge", "Ge", "Si", "Si", "Si", "Si", "Si", "Ge", "Ge", "Ge", "Ge", "Ge", "Si", "Si", "Si", "Si", "Si", "Ge", "Ge", "Ge", "Ge", "Ge", "Si", "Si", "Si", "Si", "Si", "Ge", "Ge", "Ge", "Ge", "Ge", "Si", "Si", "Si", "Au", "Si", "Si", "Cu", "Au", "Cu", "Au", "Au", "Au", "Cu", "Cu", "Cu", "Au", "Au", "Cu", "Au", "Au", "Cu", "Cu", "Cu", "Au", "Au", "Cu", "Cu", "Au", "Cu", "Au", "Au", "Au", "Au", "Au", "Au", "Au", "Cu", "Cu", "Cu", "Cu", "Cu", "Cu", "Au", "Au", "Au", "Au", "Au", "Au", "Cu", "Cu", "Cu", "Cu", "Cu", "Cu"], "cartesian_positions_angstrom": [[-4.002, 9.971, -16.174], [-0.09, 3.135, -15.759], [-1.432, 5.41, -15.914], [-4.007, 4.983, -16.147], [2.572, 8.293, -15.696], [-6.573, 4.753, -16.014], [-2.668, 7.738, -16.085], [-1.42, 10.24, -15.992], [-5.323, 7.315, -16.017], [-2.706, 2.707, -15.785], [1.268, 5.751, -15.634], [-0.064, 8.024, -15.705], [-4.503, 8.778, -13.942], [-3.219, 11.039, -13.908], [-0.376, 1.733, -13.624], [-1.865, 4.043, -13.678], [-3.412, 6.304, -13.948], [-4.592, 3.667, -13.769], [-0.68, 6.409, -13.636], [0.894, 4.245, -13.523], [1.851, 7.166, -13.303], [-1.8, 8.801, -13.371], [0.004, 7.865, -11.867], [-3.695, 7.903, -11.964], [3.74, 7.765, -11.861], [-3.258, 3.931, -11.744], [-0.684, 3.932, -11.656], [-3.821, 5.939, -10.496], [-0.08, 1.91, -10.436], [-3.818, 1.968, -10.427], [-3.917, 9.765, -10.426], [-0.109, 5.931, -10.39], [-5.86, 5.893, -9.164], [-1.917, 9.836, -9.076], [1.924, 5.847, -9.069], [-1.952, 1.907, -8.939], [-1.993, 5.941, -8.939], [-5.864, 3.957, -7.693], [-5.888, 7.81, -7.681], [-1.958, 7.911, -7.606], [1.961, 7.776, -7.606], [-1.965, 3.923, -7.611], [0.001, 7.841, -6.227], [-3.933, 3.925, -6.246], [-3.939, 7.852, -6.251], [0.024, -0.005, -6.256], [0.009, 3.917, -6.249], [-3.921, 1.96, -4.852], [-3.921, 5.881, -4.852], [-3.921, 9.802, -4.852], [0.0, 1.96, -4.852], [0.0, 5.881, -4.852], [1.96, 5.881, -3.465], [-1.96, 1.96, -3.465], [-1.96, 5.881, -3.465], [-1.96, 9.802, -3.465], [-5.881, 5.881, -3.465], [1.96, 7.841, -2.079], [-1.96, 3.921, -2.079], [-1.96, 7.841, -2.079], [-5.881, 3.921, -2.079], [1.96, 3.921, -2.079], [-3.921, 7.841, -0.693], [0.0, 0.0, -0.693], [0.0, 3.921, -0.693], [0.0, 7.841, -0.693], [-3.921, 3.921, -0.693], [-3.921, 9.802, 0.693], [0.0, 1.96, 0.693], [0.0, 5.881, 0.693], [-3.921, 1.96, 0.693], [-3.921, 5.881, 0.693], [-1.96, 5.881, 2.079], [-1.96, 9.802, 2.079], [-5.881, 5.881, 2.079], [1.96, 5.881, 2.079], [-1.96, 1.96, 2.079], [-1.96, 7.841, 3.465], [-5.881, 3.921, 3.465], [1.96, 3.921, 3.465], [1.96, 7.841, 3.465], [-1.96, 3.921, 3.465], [0.0, 3.921, 4.852], [0.0, 7.841, 4.852], [-3.921, 3.921, 4.852], [-3.921, 7.841, 4.852], [0.0, 0.0, 4.852], [0.023, 5.879, 6.225], [-3.894, 1.957, 6.28], [-3.976, 5.886, 6.228], [-3.854, 9.797, 6.244], [-0.066, 1.962, 6.243], [2.021, 5.872, 7.597], [-1.91, 9.788, 7.7], [-5.966, 5.902, 7.614], [-1.983, 5.859, 7.557], [-1.967, 1.976, 7.752], [-5.85, 3.966, 9.011], [1.889, 3.938, 9.011], [-1.935, 7.756, 9.019], [2.015, 7.78, 9.054], [-1.99, 4.002, 9.085], [-3.84, 11.547, 10.436], [0.04, 7.193, 10.325], [-3.958, 4.518, 10.412], [-4.044, 7.027, 10.445], [-0.01, 4.618, 10.388], [-3.546, 9.316, 11.117], [-1.263, 3.448, 12.14], [-1.391, 8.388, 12.146], [1.219, 8.458, 12.163], [-0.057, 1.121, 12.433], [1.322, 3.65, 12.411], [-3.861, 3.0, 12.305], [-5.241, 5.289, 12.724], [-0.025, 6.019, 12.345], [-2.545, 10.665, 12.836], [2.59, 6.278, 12.744], [-2.644, 5.678, 12.488], [-3.946, 7.926, 12.982], [-1.981, 2.06, 14.407], [-0.697, 4.696, 14.551], [-0.7, 9.578, 14.574], [0.629, 2.406, 14.77], [-1.97, 7.039, 14.609], [0.654, 7.296, 14.606], [-5.882, 4.054, 15.036], [1.904, 4.942, 14.897], [3.27, 7.694, 14.898], [-4.59, 6.601, 15.07], [-3.303, 4.322, 14.656], [-3.285, 9.295, 15.098], [-2.5, 5.613, 16.886], [1.386, 3.62, 17.137], [-3.817, 2.977, 16.872], [0.11, 1.055, 17.141], [-1.184, 8.212, 16.878], [2.703, 6.275, 17.153], [-1.214, 3.289, 16.73], [-5.103, 5.256, 17.312], [1.442, 8.573, 16.775], [-2.49, 10.518, 17.302], [0.112, 5.907, 16.81], [-3.81, 7.89, 17.295], [-0.615, 4.626, 19.072], [-4.506, 6.603, 19.494], [-1.918, 2.057, 19.067], [-5.822, 3.992, 19.513], [0.721, 7.26, 19.094], [-3.206, 9.244, 19.499], [0.68, 2.346, 19.436], [-3.226, 4.358, 19.099], [3.328, 7.655, 19.397], [-0.629, 9.526, 19.111], [1.99, 4.94, 19.366], [-1.912, 6.952, 19.145]]}, "structure_relaxed_in_r2scan": {"lattice_angstrom": [[3.921, 7.841, 0.0], [-7.841, 3.921, 0.0], [4.176, 0.814, 37.49]], "species": ["Au", "Cu", "Au", "Cu", "Cu", "Au", "Cu", "Cu", "Au", "Au", "Cu", "Au", "Cu", "Cu", "Au", "Cu", "Au", "Au", "Cu", "Au", "Au", "Au", "Si", "Si", "Si", "Si", "Si", "Ge", "Ge", "Ge", "Ge", "Ge", "Si", "Si", "Si", "Si", "Si", "Ge", "Ge", "Ge", "Ge", "Ge", "Si", "Si", "Si", "Si", "Si", "Ge", "Ge", "Ge", "Ge", "Ge", "Si", "Si", "Si", "Si", "Si", "Ge", "Ge", "Ge", "Ge", "Ge", "Si", "Si", "Si", "Si", "Si", "Ge", "Ge", "Ge", "Ge", "Ge", "Si", "Si", "Si", "Si", "Si", "Ge", "Ge", "Ge", "Ge", "Ge", "Si", "Si", "Si", "Si", "Si", "Ge", "Ge", "Ge", "Ge", "Ge", "Si", "Si", "Si", "Si", "Si", "Ge", "Ge", "Ge", "Ge", "Ge", "Si", "Si", "Si", "Au", "Si", "Si", "Cu", "Au", "Cu", "Au", "Au", "Au", "Cu", "Cu", "Cu", "Au", "Au", "Cu", "Au", "Au", "Cu", "Cu", "Cu", "Au", "Au", "Cu", "Cu", "Au", "Cu", "Au", "Au", "Au", "Au", "Au", "Au", "Au", "Cu", "Cu", "Cu", "Cu", "Cu", "Cu", "Au", "Au", "Au", "Au", "Au", "Au", "Cu", "Cu", "Cu", "Cu", "Cu", "Cu"], "cartesian_positions_angstrom": [[-3.992, 9.966, -16.184], [-0.075, 3.14, -15.727], [-1.418, 5.426, -15.913], [-3.999, 4.984, -16.149], [2.584, 8.298, -15.67], [-6.57, 4.749, -16.028], [-2.645, 7.75, -16.107], [-1.415, 10.239, -15.971], [-5.303, 7.32, -16.045], [-2.693, 2.709, -15.77], [1.286, 5.749, -15.578], [-0.052, 8.034, -15.697], [-4.506, 8.766, -13.953], [-3.219, 11.062, -13.904], [-0.406, 1.749, -13.604], [-1.859, 4.065, -13.664], [-3.367, 6.318, -13.949], [-4.591, 3.674, -13.754], [-0.654, 6.432, -13.649], [0.91, 4.229, -13.461], [1.87, 7.187, -13.272], [-1.825, 8.794, -13.315], [0.009, 7.864, -11.839], [-3.759, 7.902, -11.941], [3.767, 7.783, -11.829], [-3.273, 3.931, -11.722], [-0.694, 3.912, -11.618], [-3.842, 5.936, -10.484], [-0.084, 1.908, -10.396], [-3.823, 1.96, -10.415], [-3.921, 9.772, -10.413], [-0.104, 5.93, -10.377], [-5.864, 5.889, -9.123], [-1.922, 9.826, -9.061], [1.924, 5.846, -9.046], [-1.964, 1.9, -8.917], [-2.001, 5.942, -8.935], [-5.871, 3.947, -7.68], [-5.889, 7.813, -7.664], [-1.958, 7.904, -7.599], [1.953, 7.775, -7.593], [-1.97, 3.924, -7.612], [-0.004, 7.838, -6.22], [-3.933, 3.924, -6.244], [-3.936, 7.852, -6.246], [0.018, -0.008, -6.251], [0.002, 3.917, -6.246], [-3.921, 1.96, -4.852], [-3.921, 5.881, -4.852], [-3.921, 9.802, -4.852], [0.0, 1.96, -4.852], [0.0, 5.881, -4.852], [1.96, 5.881, -3.465], [-1.96, 1.96, -3.465], [-1.96, 5.881, -3.465], [-1.96, 9.802, -3.465], [-5.881, 5.881, -3.465], [1.96, 7.841, -2.079], [-1.96, 3.921, -2.079], [-1.96, 7.841, -2.079], [-5.881, 3.921, -2.079], [1.96, 3.921, -2.079], [-3.921, 7.841, -0.693], [0.0, 0.0, -0.693], [0.0, 3.921, -0.693], [0.0, 7.841, -0.693], [-3.921, 3.921, -0.693], [-3.921, 9.802, 0.693], [0.0, 1.96, 0.693], [0.0, 5.881, 0.693], [-3.921, 1.96, 0.693], [-3.921, 5.881, 0.693], [-1.96, 5.881, 2.079], [-1.96, 9.802, 2.079], [-5.881, 5.881, 2.079], [1.96, 5.881, 2.079], [-1.96, 1.96, 2.079], [-1.96, 7.841, 3.465], [-5.881, 3.921, 3.465], [1.96, 3.921, 3.465], [1.96, 7.841, 3.465], [-1.96, 3.921, 3.465], [0.0, 3.921, 4.852], [0.0, 7.841, 4.852], [-3.921, 3.921, 4.852], [-3.921, 7.841, 4.852], [0.0, 0.0, 4.852], [0.021, 5.885, 6.234], [-3.891, 1.957, 6.267], [-3.975, 5.89, 6.225], [-3.858, 9.8, 6.232], [-0.066, 1.961, 6.232], [2.032, 5.881, 7.585], [-1.916, 9.811, 7.668], [-5.966, 5.904, 7.592], [-1.991, 5.871, 7.552], [-1.963, 1.984, 7.724], [-5.844, 3.976, 8.997], [1.86, 3.947, 8.975], [-1.931, 7.787, 8.994], [2.021, 7.792, 9.042], [-2.0, 4.008, 9.071], [-3.831, 11.552, 10.409], [0.035, 7.202, 10.291], [-3.959, 4.518, 10.388], [-4.094, 7.031, 10.446], [-0.01, 4.645, 10.35], [-3.533, 9.309, 11.072], [-1.235, 3.437, 12.118], [-1.396, 8.364, 12.135], [1.202, 8.448, 12.175], [-0.05, 1.087, 12.44], [1.341, 3.659, 12.376], [-3.859, 3.011, 12.293], [-5.236, 5.3, 12.698], [-0.009, 6.023, 12.322], [-2.533, 10.637, 12.84], [2.607, 6.259, 12.756], [-2.63, 5.678, 12.448], [-3.927, 7.928, 13.008], [-1.987, 2.056, 14.374], [-0.7, 4.695, 14.514], [-0.707, 9.574, 14.548], [0.63, 2.406, 14.77], [-1.972, 7.048, 14.575], [0.658, 7.281, 14.597], [-5.88, 4.049, 15.044], [1.897, 4.928, 14.911], [3.269, 7.691, 14.912], [-4.59, 6.592, 15.092], [-3.304, 4.319, 14.62], [-3.287, 9.301, 15.145], [-2.476, 5.588, 16.862], [1.415, 3.6, 17.179], [-3.791, 2.96, 16.839], [0.135, 1.039, 17.164], [-1.158, 8.19, 16.85], [2.72, 6.26, 17.197], [-1.175, 3.271, 16.71], [-5.082, 5.227, 17.349], [1.473, 8.552, 16.769], [-2.459, 10.501, 17.364], [0.138, 5.879, 16.806], [-3.777, 7.872, 17.33], [-0.634, 4.631, 19.078], [-4.526, 6.602, 19.548], [-1.944, 2.06, 19.064], [-5.84, 3.999, 19.582], [0.698, 7.255, 19.108], [-3.235, 9.247, 19.564], [0.647, 2.353, 19.476], [-3.251, 4.357, 19.104], [3.311, 7.663, 19.425], [-0.648, 9.527, 19.096], [1.966, 4.939, 19.415], [-1.934, 6.958, 19.147]]}}, {"contact_face": "(100)", "contact_strains_percent": [6.0, -4.0], "area_angstrom2": 61.5, "formula": "Au30Cu24Ge32Si36", "electron_barrier_eV": 0.81, "hole_barrier_eV": 0.23, "interface_energy_J_per_m2": 0.74, "k_mesh": [6, 2, 1], "largest_force_eV_per_angstrom": 0.024, "relaxation_settled": true, "thickest_mixed_layer_angstrom": 1.9, "contact_atoms": 54, "contact_atoms_over_3.6_angstrom_from_the_semiconductors": 33, "structure_from_the_learned_potential": {"lattice_angstrom": [[3.921, 3.921, 0.0], [-7.841, 7.841, 0.0], [-2.865, 2.835, 37.044]], "species": ["Au", "Au", "Au", "Au", "Au", "Au", "Cu", "Cu", "Cu", "Cu", "Cu", "Cu", "Au", "Au", "Au", "Au", "Au", "Au", "Si", "Si", "Si", "Si", "Ge", "Ge", "Ge", "Ge", "Si", "Si", "Si", "Si", "Ge", "Ge", "Ge", "Ge", "Si", "Si", "Si", "Si", "Ge", "Ge", "Ge", "Ge", "Si", "Si", "Si", "Si", "Ge", "Ge", "Ge", "Ge", "Si", "Si", "Si", "Si", "Ge", "Ge", "Ge", "Ge", "Si", "Si", "Si", "Si", "Ge", "Ge", "Ge", "Ge", "Si", "Si", "Si", "Si", "Ge", "Ge", "Ge", "Ge", "Si", "Si", "Si", "Si", "Ge", "Ge", "Ge", "Ge", "Si", "Si", "Si", "Au", "Au", "Au", "Au", "Au", "Au", "Si", "Cu", "Cu", "Cu", "Cu", "Cu", "Cu", "Au", "Au", "Au", "Au", "Au", "Au", "Cu", "Cu", "Cu", "Cu", "Cu", "Cu", "Au", "Au", "Au", "Au", "Au", "Au", "Cu", "Cu", "Cu", "Cu", "Cu", "Cu"], "cartesian_positions_angstrom": [[0.312, 1.634, -16.53], [-0.308, 6.204, -16.546], [2.237, 3.608, -16.509], [-2.232, 4.228, -16.514], [-4.928, 6.88, -16.128], [-2.905, 8.797, -16.133], [1.959, 5.88, -15.192], [0.0, 3.921, -15.145], [-4.325, 4.548, -15.033], [-3.512, 11.126, -15.03], [-5.266, 9.278, -15.015], [-2.567, 6.398, -15.02], [-0.221, 6.098, -13.704], [0.217, 1.744, -13.7], [2.095, 3.756, -13.385], [-2.098, 4.084, -13.385], [-5.657, 7.37, -13.211], [-2.189, 8.318, -13.218], [-0.0, 3.925, -12.012], [-7.72, 7.78, -11.89], [-0.125, 7.909, -11.894], [-3.922, 7.846, -11.678], [0.014, 1.963, -10.495], [-0.014, 5.886, -10.496], [-3.938, 9.824, -10.358], [-3.901, 5.866, -10.36], [1.96, 5.886, -9.102], [1.919, 1.999, -9.024], [-1.919, 5.85, -9.024], [-1.959, 9.807, -8.995], [1.947, 3.955, -7.647], [-1.946, 3.893, -7.647], [-5.884, 7.864, -7.631], [-1.955, 7.825, -7.632], [3.909, 3.926, -6.248], [-0.001, 3.922, -6.241], [-3.91, 3.918, -6.248], [-3.92, 7.843, -6.242], [0.0, 1.96, -4.852], [0.0, 5.881, -4.852], [-3.921, 5.881, -4.852], [-3.921, 9.802, -4.852], [-1.96, 9.802, -3.465], [1.96, 1.96, -3.465], [-1.96, 1.96, -3.465], [-1.96, 5.881, -3.465], [-5.881, 7.841, -2.079], [1.96, 3.921, -2.079], [-1.96, 3.921, -2.079], [-1.96, 7.841, -2.079], [-3.921, 3.921, -0.693], [-3.921, 7.841, -0.693], [3.921, 3.921, -0.693], [0.0, 3.921, -0.693], [-3.921, 5.881, 0.693], [-3.921, 9.802, 0.693], [0.0, 1.96, 0.693], [0.0, 5.881, 0.693], [-1.96, 1.96, 2.079], [-1.96, 5.881, 2.079], [-5.881, 5.881, 2.079], [1.96, 1.96, 2.079], [-1.96, 3.921, 3.465], [-1.96, 7.841, 3.465], [-5.881, 7.841, 3.465], [1.96, 3.921, 3.465], [3.921, 3.921, 4.852], [0.0, 3.921, 4.852], [0.0, 7.841, 4.852], [-3.921, 7.841, 4.852], [-0.028, 1.97, 6.266], [0.052, 5.875, 6.247], [-3.895, 5.878, 6.256], [-3.973, 9.797, 6.215], [-2.009, 9.762, 7.561], [-1.887, 5.887, 7.639], [1.928, 1.977, 7.652], [-1.956, 1.982, 7.734], [-5.891, 7.793, 8.916], [-1.828, 7.857, 9.019], [-1.959, 3.989, 9.121], [2.002, 3.904, 9.1], [-3.89, 7.402, 10.167], [-3.793, 11.504, 10.513], [0.008, 4.012, 10.567], [-3.92, 4.725, 10.594], [-3.502, 9.326, 11.726], [-0.494, 6.136, 11.87], [0.097, 1.846, 11.851], [2.053, 3.818, 12.123], [-5.104, 6.981, 12.196], [-2.432, 4.509, 12.48], [-0.883, 8.546, 13.324], [-2.772, 6.78, 13.4], [-0.277, 4.032, 13.421], [-2.172, 2.278, 13.434], [-3.494, 11.376, 13.484], [-5.505, 9.341, 13.539], [-3.149, 9.022, 14.793], [-0.551, 6.404, 14.882], [2.011, 3.845, 14.918], [0.076, 1.85, 14.911], [-5.136, 7.062, 14.936], [-2.567, 4.505, 14.953], [1.737, 6.076, 16.345], [-3.549, 11.349, 16.304], [-0.926, 8.693, 16.355], [-0.223, 4.111, 16.343], [-5.492, 9.4, 16.302], [-2.846, 6.786, 16.351], [-2.486, 4.418, 17.744], [0.076, 1.856, 17.84], [-5.199, 7.134, 17.725], [-0.524, 6.375, 17.728], [2.052, 3.801, 17.831], [-3.25, 9.106, 17.699], [1.751, 6.03, 19.279], [-3.553, 11.392, 19.275], [-0.91, 8.714, 19.06], [-0.176, 4.084, 19.29], [-5.542, 9.42, 19.285], [-2.861, 6.763, 19.049]]}, "structure_relaxed_in_r2scan": {"lattice_angstrom": [[3.921, 3.921, 0.0], [-7.841, 7.841, 0.0], [-2.792, 2.791, 37.019]], "species": ["Au", "Au", "Au", "Au", "Au", "Au", "Cu", "Cu", "Cu", "Cu", "Cu", "Cu", "Au", "Au", "Au", "Au", "Au", "Au", "Si", "Si", "Si", "Si", "Ge", "Ge", "Ge", "Ge", "Si", "Si", "Si", "Si", "Ge", "Ge", "Ge", "Ge", "Si", "Si", "Si", "Si", "Ge", "Ge", "Ge", "Ge", "Si", "Si", "Si", "Si", "Ge", "Ge", "Ge", "Ge", "Si", "Si", "Si", "Si", "Ge", "Ge", "Ge", "Ge", "Si", "Si", "Si", "Si", "Ge", "Ge", "Ge", "Ge", "Si", "Si", "Si", "Si", "Ge", "Ge", "Ge", "Ge", "Si", "Si", "Si", "Si", "Ge", "Ge", "Ge", "Ge", "Si", "Si", "Si", "Au", "Au", "Au", "Au", "Au", "Au", "Si", "Cu", "Cu", "Cu", "Cu", "Cu", "Cu", "Au", "Au", "Au", "Au", "Au", "Au", "Cu", "Cu", "Cu", "Cu", "Cu", "Cu", "Au", "Au", "Au", "Au", "Au", "Au", "Cu", "Cu", "Cu", "Cu", "Cu", "Cu"], "cartesian_positions_angstrom": [[0.295, 1.662, -16.507], [-0.322, 6.221, -16.519], [2.207, 3.639, -16.5], [-2.234, 4.245, -16.502], [-4.95, 6.895, -16.044], [-2.923, 8.811, -16.048], [1.954, 5.905, -15.173], [-0.02, 3.935, -15.11], [-4.313, 4.543, -15.026], [-3.534, 11.17, -15.032], [-5.299, 9.31, -14.995], [-2.566, 6.405, -14.993], [-0.204, 6.12, -13.68], [0.194, 1.747, -13.661], [2.069, 3.766, -13.358], [-2.092, 4.114, -13.354], [-5.705, 7.394, -13.179], [-2.118, 8.296, -13.161], [-0.02, 3.925, -11.96], [-7.753, 7.774, -11.846], [-0.073, 7.881, -11.816], [-3.919, 7.838, -11.688], [0.01, 1.955, -10.465], [0.007, 5.872, -10.445], [-3.934, 9.8, -10.355], [-3.893, 5.875, -10.354], [1.97, 5.872, -9.05], [1.934, 1.99, -9.01], [-1.925, 5.843, -9.002], [-1.954, 9.801, -8.996], [1.957, 3.937, -7.624], [-1.945, 3.893, -7.624], [-5.882, 7.852, -7.63], [-1.953, 7.827, -7.63], [3.921, 3.923, -6.241], [0.004, 3.92, -6.233], [-3.913, 3.916, -6.242], [-3.918, 7.841, -6.244], [0.0, 1.96, -4.852], [0.0, 5.881, -4.852], [-3.921, 5.881, -4.852], [-3.921, 9.802, -4.852], [-1.96, 9.802, -3.465], [1.96, 1.96, -3.465], [-1.96, 1.96, -3.465], [-1.96, 5.881, -3.465], [-5.881, 7.841, -2.079], [1.96, 3.921, -2.079], [-1.96, 3.921, -2.079], [-1.96, 7.841, -2.079], [-3.921, 3.921, -0.693], [-3.921, 7.841, -0.693], [3.921, 3.921, -0.693], [0.0, 3.921, -0.693], [-3.921, 5.881, 0.693], [-3.921, 9.802, 0.693], [0.0, 1.96, 0.693], [0.0, 5.881, 0.693], [-1.96, 1.96, 2.079], [-1.96, 5.881, 2.079], [-5.881, 5.881, 2.079], [1.96, 1.96, 2.079], [-1.96, 3.921, 3.465], [-1.96, 7.841, 3.465], [-5.881, 7.841, 3.465], [1.96, 3.921, 3.465], [3.921, 3.921, 4.852], [0.0, 3.921, 4.852], [0.0, 7.841, 4.852], [-3.921, 7.841, 4.852], [-0.05, 1.976, 6.23], [0.013, 5.869, 6.246], [-3.908, 5.882, 6.247], [-3.951, 9.798, 6.217], [-1.991, 9.775, 7.579], [-1.933, 5.866, 7.645], [1.906, 1.973, 7.578], [-1.977, 1.976, 7.688], [-5.93, 7.842, 8.91], [-1.864, 7.845, 8.991], [-1.973, 3.94, 9.109], [1.984, 3.888, 9.023], [-3.926, 7.825, 10.164], [-3.87, 11.547, 10.455], [0.043, 3.874, 10.49], [-3.956, 4.44, 10.64], [-3.422, 9.504, 11.808], [-0.502, 5.918, 11.836], [0.126, 1.817, 11.867], [2.037, 3.839, 12.174], [-4.911, 6.956, 12.136], [-2.456, 4.514, 12.508], [-0.884, 8.573, 13.37], [-2.684, 6.793, 13.42], [-0.268, 3.983, 13.527], [-2.161, 2.272, 13.491], [-3.439, 11.433, 13.553], [-5.479, 9.327, 13.559], [-3.134, 9.031, 14.806], [-0.534, 6.41, 14.92], [2.047, 3.831, 14.955], [0.107, 1.845, 14.961], [-5.086, 7.041, 14.92], [-2.566, 4.527, 14.973], [1.777, 6.072, 16.347], [-3.516, 11.317, 16.294], [-0.899, 8.701, 16.381], [-0.196, 4.096, 16.371], [-5.441, 9.394, 16.293], [-2.84, 6.794, 16.351], [-2.437, 4.398, 17.753], [0.13, 1.825, 17.863], [-5.192, 7.147, 17.724], [-0.482, 6.356, 17.736], [2.094, 3.786, 17.854], [-3.221, 9.099, 17.71], [1.804, 6.008, 19.297], [-3.522, 11.38, 19.32], [-0.863, 8.706, 19.058], [-0.113, 4.04, 19.332], [-5.502, 9.42, 19.321], [-2.819, 6.742, 19.026]]}}], "notes_on_the_results": {"notes": ["in 1 of its 4 cells the two crystals have mixed, so the interface isn't abrupt: the barrier there is that of the mixed layer found, and not of the contact's own crystal and face, and the interface energy includes the heat of that reaction, as far as this thin cell and short search let it go", "the search could add or remove atoms at the chemical potentials given, as if from a reservoir, and the interface energy includes what that gained; had the two crystals been their only source, with pure elements left over, the same cells would give 0.73 J/m², or less if those elements reacted in turn"]}, "run_times": ["structure search with the learned potential PET-MAD, 8 runs (122 to 183 atoms): 506 to 892 s each on 16 vCPUs (AMD EPYC, Intel Xeon).", "r²SCAN relaxation in our DFT code, 4 runs (122 to 176 atoms): 232 to 407 s each on 16 vCPUs (Intel Xeon).", "r²SCAN single point in our DFT code (124 atoms): 676 s on 16 vCPUs (AMD EPYC).", "r²SCAN single point in our DFT code (176 atoms): 206 s on 60 vCPUs (AMD EPYC).", "r²SCAN single point in our DFT code, 2 runs (122 to 156 atoms): 132 to 465 s each on 16 vCPUs (AMD EPYC)."]}